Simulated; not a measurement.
{"title": "Selective deposition: the packing of a layer of aniline on amorphous SiO₂ with 4.1 OH per nm²", "series": [{"series": "Selective deposition: a layer of aniline on each surface", "what_changes": "the surface"}, {"series": "Selective deposition: a layer of each inhibitor on amorphous SiO₂ with 4.1 OH per nm²", "what_changes": "the inhibitor"}], "layer": "a layer of C₆H₆N from aniline, held by N–Si bonds, in place of some of the face's OH", "equation": "aniline + OH* → C₆H₆N* + H₂O", "notation": "A star marks what is bound to the surface.", "method": {"slab": "The slab was cut from a glass that the learned potential PET-MAD-S 1.6 quenched from the melt, and that r²SCAN+rVV10 relaxed to zero stress. Its lower part is held, and the cut bonds there are capped with H or OH. That potential chose which silanols to condense, and annealed the top, and r²SCAN+rVV10 then chose among several forms. For this record DFT relaxed all but the 34 held atoms of the slab's 101 (Si₂₉H₁₂O₆₀), in a periodic cell of 12.05 by 12.04 Å at 91° (1.45 nm²) that is 30 Å high.", "dft": "Plane-wave PAW DFT, with a cutoff of 540 eV (around which the plane waves fade out), the Γ point alone, Gaussian smearing of 0.01 eV and a dipole correction. Each gas is one molecule in a box, at the same cutoff. Structures were converged on r²SCAN+rVV10's own forces, nearly always to 0.04 eV/Å, and to 0.1 unless a doubt says otherwise, by our optimiser, in which a learned potential only chooses the next point. Each energy is then a single point with a search for lower electronic states, magnetic ones included. The values in HSE06-D3(BJ), optB88-vdW, rev-vdW-DF2 and ωB97M-V are such single points on r²SCAN+rVV10's structures, and not those methods' own minima or saddles.", "form": "Its form is the product of a first reaction on the clean face: condensation of its N–H with the face's O–H group.", "search": "Molecules were added one at a time, from 477 starts in all, which the potential PET-MAD (PET-MAD-S 1.6, learned from r²SCAN without spin), with D3(BJ) added, relaxed and ranked. In that search each took the lowest site that was left, and the earlier ones kept theirs, though DFT may have preferred other sites at each coverage. The best were also annealed from 450 K with a second learned potential. At each listed coverage DFT took a few steps from the best few of each search, and relaxed the lowest. A lower packing may exist."}, "known_errors": ["This method's transition states missed our check against measurements: r²SCAN+rVV10 put 18 of 19, mostly of small molecules on silicon and metals, lower against the gas than experiments do, and was off by 0.38 eV on average (76% of their mean size, or 3.7 decades in a rate at 250 °C), and rev-vdW-DF2 by 0.30 eV (59%). A second check judged r²SCAN+rVV10's mean errors by pass marks that we fixed beforehand. Its measurements are mostly of small molecules, and its desorptions mostly of weakly bound ones, near 200 K. The 55 free-energy barriers to desorption from metals were 22% off, mostly too high, which passes, but is no better than guessing one value for all (rev-vdW-DF2 was 30% off, mostly too low, and misses). Without Au and Ag r²SCAN+rVV10's error is 32%, which would miss. The 31 on bare oxides and graphite were 18% off, which passes (rev-vdW-DF2 was 29% off, and misses). The 20 prefactors of desorption were 1.5 decades off, mostly too high, which only just passes, but is no better than guessing one value for all. The 16 free-energy barriers to a first reaction on metals were 26% off, mostly too low, which misses (rev-vdW-DF2 was 26% off, mostly too low, and misses). The 14 free-energy barriers to a layer's decomposition on metals were 51% off, mostly too high, which misses, and is no better than guessing one value for all (rev-vdW-DF2 was 50% off, and misses). The worst was four times too high, in a perfect layer that left its fragments no free site, and 3 more layers gave no value. The 10 chances that a precursor reacts at a collision were 4.2 decades off, too high in 8, which misses, and is no better than guessing one value for all (rev-vdW-DF2 was 4.0 decades off, too high in 8, and misses). About half of those references are our estimates from the dose that saturates a face, whereas the calculation is for its best site. The 12 chances that H₂ or CH₄ reacts at a collision with a metal were 1.6 decades off, too high in 12, which passes (rev-vdW-DF2 was 1.0 decades off, too high in 10, and passes). The 43 full layers' densities were 27% off, which misses. On metals the outcome was right for 42 of 43 molecules that react on heating, and 18 of 27 that leave whole, which misses. Another 5 of its slowest cases hadn't ended. No rate was checked for a precursor of Mo, Ru or Hf, on a native oxide, or for any precursor on a layer.", "Of 30 random early layers that were searched again, twice as hard and from another seed, 28 (nine on conductors) were compared in r²SCAN+rVV10, as the other two had since been given another form. The full layer's count changed in 10 (36%), by one molecule in seven and by two in three, so its density is rough. At the same coverage the mean energy of adding moved by 0.05 eV on average (4% of its mean size), either way. The first molecule's moved by over 0.1 eV in five, and by 0.69 eV (32%) at most.", "This is one patch of 1.5 nm² of one glass, whose sites differ from each other and from other patches'. It has strained small rings, and hollows about 5 Å deep.", "Every molecule takes one form, that of the first on the clean face, and counts only if it lies about as close to the face as that. Later reactions, such as further bonds to the face or cross-links, are left out, as are the barriers to adding each molecule. The cell holds a whole number of molecules, so the density comes in steps of 0.69 per nm². A real layer has disorder and gaps that so small a cell can't show.", "Energies are electronic ones, extrapolated to no smearing, with no zero-point, thermal or entropy terms and no spin–orbit coupling. They hold for this slab and coverage, and the slab's size wasn't varied for this case.", "These are calculated steps on ideal slabs, and no forecast of whether or where a film grows, even where the methods agree. A rule that we built on such steps called 22 of 50 published cases of selective deposition rightly (44%), where always saying “no selectivity” gets 25.", "The SiO₂ slab isn't in its lowest form. The values here count from the slab as it was prepared, unless they say otherwise."], "coverages": {"about": "An energy of adding is the equation's, for each molecule that was added since the row before, and is negative where that is favourable. Heights are those of each molecule's top atom above the clean face's four highest heavy atoms. The hidden share and the widest opening (a circle's diameter) are of the molecules' van der Waals spheres, seen from straight above. The spacing is the mean distance to the nearest molecule's foot. Charges are Bader's, for each molecule's largest fragment. All but the energies are r²SCAN+rVV10's.", "in_order": [{"molecules": 0, "per_nm2": 0.0, "protons_on_the_face": {"O–H": 6}, "dipole_e_Å": -0.49, "levels_from_the_vacuum_eV": {"highest_filled": -8.16, "lowest_empty": -1.93}}, {"molecules": 1, "per_nm2": 0.7, "energy_of_adding_eV": {"r²SCAN+rVV10": 0.11, "rev-vdW-DF2": 0.12, "optB88-vdW": -0.07, "HSE06-D3(BJ)": -0.05, "ωB97M-V": 0.01}, "bonds_to_the_face": {"N–Si": {"for_each_molecule": 1.0, "mean_Å": 1.71}}, "heights_Å": [1.4], "spacing_Å": 12.0, "hidden_share": 0.24, "widest_opening_Å": 9.2, "charge_e": -0.77, "protons_on_the_face": {"O–H": 5}, "dipole_e_Å": -0.33, "levels_from_the_vacuum_eV": {"highest_filled": -5.47, "lowest_empty": -1.69}}, {"molecules": 2, "per_nm2": 1.4, "bonds_to_the_face": {"N–Si": {"for_each_molecule": 1.0, "mean_Å": 1.7}}, "hydrogen_bonds": {"its N–H to the face's O": {"for_each_molecule": 0.5, "mean_Å": 2.15}}, "heights_Å": [1.5, 3.9], "spacing_Å": 3.6, "hidden_share": 0.39, "widest_opening_Å": 6.3, "charge_e": -0.78, "protons_on_the_face": {"O–H": 4}, "dipole_e_Å": -0.2, "levels_from_the_vacuum_eV": {"highest_filled": -5.37, "lowest_empty": -1.5}}, {"molecules": 3, "per_nm2": 2.1, "bonds_to_the_face": {"N–Si": {"for_each_molecule": 1.0, "mean_Å": 1.7}}, "hydrogen_bonds": {"its N–H to the face's O": {"for_each_molecule": 0.3, "mean_Å": 2.13}}, "heights_Å": [1.6, 2.9, 4.0], "spacing_Å": 3.9, "hidden_share": 0.59, "widest_opening_Å": 4.6, "charge_e": -0.78, "protons_on_the_face": {"O–H": 3}, "dipole_e_Å": -0.19, "levels_from_the_vacuum_eV": {"highest_filled": -5.35, "lowest_empty": -1.46}}, {"molecules": 4, "per_nm2": 2.8, "bonds_to_the_face": {"N–Si": {"for_each_molecule": 1.0, "mean_Å": 1.71}}, "hydrogen_bonds": {"the face's O–H to its N": {"for_each_molecule": 0.2, "mean_Å": 1.72}, "its N–H to the face's O": {"for_each_molecule": 0.2, "mean_Å": 2.13}}, "heights_Å": [1.8, 2.6, 4.0, 5.4], "spacing_Å": 3.8, "hidden_share": 0.69, "widest_opening_Å": 4.6, "charge_e": -0.78, "protons_on_the_face": {"O–H": 2}, "dipole_e_Å": -0.11, "levels_from_the_vacuum_eV": {"highest_filled": -5.29, "lowest_empty": -1.35}}, {"molecules": 5, "per_nm2": 3.4, "is": "the full layer", "bonds_to_the_face": {"N–Si": {"for_each_molecule": 1.0, "mean_Å": 1.7}}, "hydrogen_bonds": {"the face's O–H to its N": {"for_each_molecule": 0.2, "mean_Å": 1.78}, "its N–H to the face's O": {"for_each_molecule": 0.2, "mean_Å": 2.17}}, "heights_Å": [2.0, 3.2, 4.1, 4.9, 5.3], "spacing_Å": 3.9, "hidden_share": 0.81, "widest_opening_Å": 3.2, "charge_e": -0.78, "protons_on_the_face": {"O–H": 1}, "dipole_e_Å": -0.05, "levels_from_the_vacuum_eV": {"highest_filled": -5.15, "lowest_empty": -1.3}}, {"molecules": 6, "per_nm2": 4.1, "is": "one more than the full layer", "bonds_to_the_face": {"N–Si": {"for_each_molecule": 1.0, "mean_Å": 1.7}}, "hydrogen_bonds": {"its N–H to the face's O": {"for_each_molecule": 0.2, "mean_Å": 2.16}}, "heights_Å": [1.4, 3.1, 4.0, 4.8, 5.1, 5.2], "spacing_Å": 3.2, "hidden_share": 0.87, "widest_opening_Å": 2.8, "charge_e": -0.79, "dipole_e_Å": -0.26, "levels_from_the_vacuum_eV": {"highest_filled": -5.02, "lowest_empty": -1.52}}]}, "full_layer": {"criterion": "By our own criterion the layer is full once further molecules would each gain over 0.5 eV less than the first, on average. That is the least limit that we use.", "molecules": 5, "per_nm2": 3.4, "count_by_each_method_among_the_listed_coverages": {"r²SCAN+rVV10": 5, "rev-vdW-DF2": 5, "optB88-vdW": 5, "HSE06-D3(BJ)": 5, "ωB97M-V": 5}}, "values": [{"quantity": "the energy of adding the first molecule", "eV": {"r²SCAN+rVV10": 0.11, "rev-vdW-DF2": 0.12, "optB88-vdW": -0.07, "HSE06-D3(BJ)": -0.05, "ωB97M-V": 0.01}, "agreement": "The slab's 5 methods with dispersion disagree on the sign, and span 0.19 eV, or 173% of r²SCAN+rVV10's value."}, {"quantity": "the mean energy of adding a molecule, up to the full layer", "eV": {"r²SCAN+rVV10": 0.2, "rev-vdW-DF2": 0.18, "optB88-vdW": 0.03, "HSE06-D3(BJ)": 0.05, "ωB97M-V": 0.08}, "agreement": "The slab's 5 methods with dispersion agree on the sign, and span 0.17 eV, or 85% of r²SCAN+rVV10's value."}], "structure": {"about": "The full layer as r²SCAN+rVV10 relaxed it, in Å, without the hydrogens on carbon. The vacuum lies along +z.", "cell_in_the_plane": [[12.05, 0.0], [-0.18, 12.04]], "molecules": ["N 7.28 6.50 15.65; C 5.95 6.08 15.76; C 5.39 5.20 14.83; C 4.10 4.73 15.00; C 3.33 5.14 16.08; C 3.87 6.04 16.99; C 5.17 6.51 16.84; H 7.55 7.22 16.30", "N 7.24 10.26 14.91; C 7.60 10.00 16.24; C 6.65 10.01 17.27; C 7.03 9.75 18.58; C 8.36 9.48 18.89; C 9.30 9.47 17.87; C 8.93 9.71 16.56; H 7.98 10.10 14.25", "N 10.99 0.92 16.04; C 12.34 0.84 16.41; C 12.69 0.38 17.68; C 14.02 0.35 18.07; C 15.03 0.78 17.21; C 14.68 1.23 15.94; C 13.35 1.27 15.55; H 10.35 0.89 16.83", "N 7.30 2.88 16.19; C 7.93 2.67 17.45; C 8.18 1.39 17.94; C 8.89 1.23 19.12; C 9.33 2.33 19.84; C 9.05 3.61 19.37; C 8.36 3.78 18.18; H 6.62 3.64 16.19", "N 11.70 5.22 15.95; C 11.87 5.22 17.33; C 12.42 4.10 17.96; C 12.62 4.09 19.33; C 12.30 5.20 20.11; C 11.75 6.32 19.48; C 11.53 6.33 18.11; H 11.61 4.30 15.55"], "atoms_of_the_face_that_they_are_bonded_to": "Si 5.94 11.24 14.40; Si 10.26 0.71 14.52; Si 8.50 5.95 14.59; Si 7.30 1.83 14.85; Si 11.30 6.52 14.92"}, "notes_on_the_results": {"doubts": ["By r²SCAN+rVV10 this form wouldn't be taken up in 100 s at 100 Pa and then stay for a second, between 100 and 300 °C, so the layer may not form.", "At 200 °C, with the inhibitor at 100 Pa and what it gives off at 0.1 Pa, this layer's free energy is about 0.4 eV a cell above that of a layer of 1 molecule, by r²SCAN+rVV10 and a lone molecule's thermal terms. So it would fill only with more of the inhibitor, or less of that gas."]}, "run_times": ["search for a layer's packing with the learned potential PET-MAD and D3(BJ), 7 runs (114 to 192 atoms): 1 to 632 s each on 32 vCPUs (AMD EPYC).", "r²SCAN+rVV10 relaxation, with the learned potential PET-MAD choosing the steps, 3 runs (101 to 145 atoms): 21 to 118 s each on 16 vCPUs (AMD EPYC).", "r²SCAN+rVV10 single point, with a search for lower electronic states, 9 runs (101 to 167 atoms): 73 to 193 s each on 16 vCPUs (AMD EPYC, Intel Xeon).", "anneals by molecular dynamics, and relaxations with a learned potential, and not DFT, 6 runs (112 to 167 atoms): 98 to 113 s each on one shared H100.", "r²SCAN+rVV10 start of a relaxation, with the learned potential PET-MAD choosing the steps, 30 runs (112 to 167 atoms): 31 to 419 s each on 16 vCPUs (AMD EPYC, Intel Xeon).", "r²SCAN+rVV10 relaxation of a molecule in the DFT code, with the learned potential PET-MAD choosing the steps, 2 runs (3 to 14 atoms): 11 to 20 s each on 8 vCPUs (AMD EPYC).", "r²SCAN+rVV10 single point of a molecule in the DFT code, with a search for lower electronic states, 2 runs (3 to 14 atoms): 14 to 36 s each on 8 vCPUs (AMD EPYC).", "search for a layer's weakest molecule with the learned potential PET-MAD and D3(BJ) (166 atoms): 96 s on 16 vCPUs (Intel Xeon).", "rev-vdW-DF2 single point, with a search for lower electronic states, 8 runs (101 to 167 atoms): 34 to 64 s each on 16 vCPUs (AMD EPYC, Intel Xeon).", "optB88-vdW single point, with a search for lower electronic states, 8 runs (101 to 167 atoms): 41 to 57 s each on 16 vCPUs (AMD EPYC, Intel Xeon).", "HSE06-D3(BJ) single point, with a search for lower electronic states, 7 runs (101 to 167 atoms): 14 to 22 s each on one H200.", "ωB97M-V single point, with a search for lower electronic states, 7 runs (101 to 167 atoms): 25 to 36 s each on one H200.", "HSE06-D3(BJ) single point, with a search for lower electronic states (145 atoms): 16 s on one H100.", "ωB97M-V single point, with a search for lower electronic states (145 atoms): 34 s on one H100.", "rev-vdW-DF2 single point of a molecule in the DFT code, with a search for lower electronic states, 2 runs (3 to 14 atoms): 12 to 19 s each on 8 vCPUs (AMD EPYC).", "optB88-vdW single point of a molecule in the DFT code, with a search for lower electronic states, 2 runs (3 to 14 atoms): 12 to 20 s each on 8 vCPUs (AMD EPYC).", "HSE06-D3(BJ) single point of a molecule in the DFT code, with a search for lower electronic states, 2 runs (3 to 14 atoms): 11 to 27 s each on 8 vCPUs (AMD EPYC).", "ωB97M-V single point of a molecule in the DFT code, with a search for lower electronic states, 2 runs (3 to 14 atoms): 30 to 63 s each on 8 vCPUs (AMD EPYC)."]}